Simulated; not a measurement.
{"formula": "Cs2CdThO4", "space_group": "P2/m", "property": "relaxed structure and formation energy", "method": {"name": "r²SCAN", "program": "our DFT code", "known_error": "On oxides and halides in our tests, it missed measured formation enthalpies by 0.07 eV per atom and volumes by 1% on average. Its competing phases and elements may have used any of our builds. Put on one zero, their energies agreed within 0.13 meV per atom in nine of ten, but about one magnetic run in fifty ended in another state."}, "notes": ["A learned potential took the relaxation's first steps, and DFT finished it. No distortion of lower symmetry was looked for, except any that an order of spins or orbitals brings, so the crystal may be unstable against one.", "The values with spin–orbit coupling rest on a further run, with no atom moved. All the others leave it out. In our tests on ThN and ThTe, the coupling raised the formation energy by 0.01 eV per atom in our DFT code, but by 0.06 and 0.03 in VASP.", "The hull is built from a list of measured and predicted phases of these elements, in the same method. Most of those were relaxed by a learned potential and then loosely by DFT, which in a few left the potential's cell as it was.", "In our tests the cohesive energies of Th to Cm missed by up to 1 eV per atom.", "A label such as Cs1 counts that element's sites, in the structure's order.", "The formation energy is relative to bcc Cs, hcp Cd, fcc Th and O₂ molecules.", "Our list of phases has no other structure of this formula, so none was compared.", "Thorium has no stable isotope, so this crystal is radioactive.", "The gap in r²SCAN is typically 20 to 30% too narrow, by our tests.", "With spin–orbit coupling a gap in r²SCAN is usually too narrow, so it needn't be nearer the real one than the gap without."], "values": {"formation_energy_eV_per_atom": -2.275, "energy_above_hull_meV_per_atom": 70, "cohesive_energy_eV_per_atom": 4.74, "band_gap_eV": 2.81, "gap_is_direct": false, "least_direct_gap_eV": 3.14, "density_g_per_cm3": 7.16, "volume_Å3_per_atom": 19.55, "magnetic_order": "none", "formation_energy_with_spin_orbit_eV_per_atom": -2.275, "band_gap_with_spin_orbit_eV": 2.69, "least_direct_gap_with_spin_orbit_eV": 3.08, "dimensions_of_bonding": 3, "is_polar": false, "nearest_neighbours_Å": {"Th–O": 2.33, "Cd–O": 2.4, "Cs–O": 2.96}, "neighbours": {"Cs1": "6 O (4 at 3.08 and 2 at 3.20 Å)", "Cs2": "6 O (2 at 2.96 and 4 at 3.08 Å)", "Cd": "6 O (4 at 2.40 and 2 at 2.58 Å) [CdO₆ octahedron, angles 80 to 100°]", "Th": "6 O (2 at 2.33 and 4 at 2.36 Å) [ThO₆ octahedron, angles 78 to 102°]", "O1": "1 Th at 2.33 Å, 2 Cd at 2.40 Å and 3 Cs (2 at 3.08 and 1 at 3.20 Å)", "O2": "2 Th at 2.36 Å, 1 Cd at 2.58 Å and 3 Cs (1 at 2.96 and 2 at 3.08 Å)"}, "shortest_distances_of_other_pairs_Å": {"Cs–Cs": 3.61, "Cd–Th": 3.61, "Cd–Cd": 3.66, "Th–Th": 3.66, "Cs–Cd": 3.96, "Cs–Th": 3.96}, "lowest_mixture_of_other_formulas": [{"formula": "Cs2CdO2", "space_group": "Pbcn", "share_of_atoms": 0.625, "formation_energy_eV_per_atom": -1.234, "structure_is_by_analogy": true}, {"formula": "ThO2", "space_group": "Fm-3m", "share_of_atoms": 0.375, "formation_energy_eV_per_atom": -4.194, "structure_is_from": "the Materials Project"}], "energy_above_that_mixture_meV_per_atom": 70}, "structure": {"cell": {"a": 6.214, "b": 3.66, "c": 7.248, "beta": 108.41}, "sites": [["Cs", "1a", 0, 0, 0], ["Cs", "1e", 0.5, 0.5, 0], ["Cd", "1f", 0, 0.5, 0.5], ["Th", "1g", 0.5, 0, 0.5], ["O", "2m", 0.2327, 0, 0.6639], ["O", "2n", 0.2994, 0.5, 0.3207]], "relaxed_in": "r²SCAN", "before_relaxation": {"source": "a calculated one from the Alexandria database", "space_group": "P2/m", "cell": {"a": 6.374, "b": 3.669, "c": 7.345, "beta": 109.43}, "sites": [["Cs", "1a", 0, 0, 0], ["Cs", "1e", 0.5, 0.5, 0], ["Cd", "1f", 0, 0.5, 0.5], ["Th", "1g", 0.5, 0, 0.5], ["O", "2m", 0.2345, 0, 0.6598], ["O", "2n", 0.3081, 0.5, 0.317]]}}, "notes_on_the_results": {"notes": ["Through its 6 O, Cd shares edges with 2 Cd and 4 Th. Through its 6 O, Th shares edges with 4 Cd and 2 Th. That count leaves out Cs.", "No moments survive from a start with parallel spins.", "The band gap is indirect, from the zone-boundary point k = (0, 0.5, 0.5) to Γ. The least direct gap lies at Γ. Here k is in the reciprocal axes of the conventional cell."]}, "run_times": {"relaxation_and_ground_state": ["The learned potential PET-MAD, first guess at the structure, which DFT may not use (8 atoms): 18 s on 4 vCPUs (AMD EPYC).", "Our DFT code, r²SCAN single point, 3 runs (8 atoms): from 5 s (36 k-points) to 14 s (240 k-points) on 4 vCPUs (Intel Xeon), summing to 29 s.", "Our DFT code, r²SCAN relaxation (8 atoms, 60 k-points, 6 steps): 17 s on 4 vCPUs (Intel Xeon).", "Our DFT code, r²SCAN single point with band energies, 2 runs (8 atoms, 60 k-points): 9 s (bands at 34 k-points) and 14 s (bands at 136 k-points) on 4 vCPUs (Intel Xeon).", "Our DFT code, r²SCAN+SOC single point with band energies (8 atoms, 36 k-points, bands at 11 k-points): 10 s on 4 vCPUs (Intel Xeon).", "Our DFT code, r²SCAN+SOC single point with band energies (8 atoms, 36 k-points, with a search for the band edges over many further k-points): 10 s on 16 vCPUs (Intel Xeon).", "Together these used 9.1 vCPU-minutes."]}}